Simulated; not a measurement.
{"formula": "PuSe2I2", "space_group": "P-1", "property": "refractive index and optical absorption", "method": {"name": "r²SCAN+rVV10 by independent particles, moved to HSE06's gap, without excitons, local fields, phonons or spin–orbit coupling", "program": "dft", "known_error": "We have no test on magnets, and in our tests on 54 other crystals with direct gaps over 1.2 eV, it missed the refractive index measured below the gap by 3% on average."}, "notes": ["Spin–orbit coupling, which is left out, splits a partly filled f shell, and may change the gap and this spectrum markedly.", "The onsets share the error of HSE06's gap. We have no test on such magnets, and in our tests on four magnetic dioxides of actinides HSE06 missed the measured gap by 0.3 eV on average.", "The remaining notes are on the crystal's structure and ground state.", "A partly filled 5f shell has several states in r²SCAN, and a calculation can end in one that is up to 0.1 eV per atom above the lowest, with another gap and another ranking of the magnetic orders.", "r²SCAN puts the filled 5f levels of plutonium too high and the empty ones too low, so the real gap may be much wider than r²SCAN's, as it was by 1.5 to 2 eV in our tests of three dioxides.", "r²SCAN+rVV10 can choose the wrong magnetic order, or give one to a crystal that really has none."], "caution": "Some of these results are doubtful; see the notes after them.", "values": {"refractive_index_at_long_wavelengths": 2.82, "electronic_permittivity": 7.95, "refractive_index_at_589_nm": 2.32, "refractive_index_at_589_nm_by_polarisation": {"at 12° from b": 2.19, "at 26° from a": 2.19, "at 26° from c": 2.58}, "birefringence_at_long_wavelengths": 0.344, "birefringence_at_589_nm": 0.393, "abbe_number": null, "onset_of_direct_absorption_at_1_per_μm_eV": 0.96, "onset_above_band_gap_eV": 0.12, "onset_of_direct_absorption_at_10_per_μm_eV": 1.21, "direct_absorption_at_589_nm_per_μm": 13, "efficiency_of_an_ideal_solar_cell_0.5_μm_thick_by_direct_absorption_percent": 25.7}, "structure": {"cell": {"a": 7.63, "b": 7.654, "c": 7.866, "alpha": 86.72, "beta": 64.16, "gamma": 59.87}, "sites": [["Pu", "2i", 0.1483, 0.1409, 0.4975], ["Se", "2i", 0.1666, 0.9371, 0.1832], ["Se", "2i", 0.1873, 0.7671, 0.6314], ["I", "2i", 0.2833, 0.424, 0.2447], ["I", "2i", 0.3316, 0.2013, 0.7574]], "relaxed_in": "r²SCAN+rVV10", "starting_structure": "a calculated one from the Open Quantum Materials Database"}, "ground_state": {"method": "r²SCAN+rVV10", "program": "dft", "energy_above_hull_meV_per_atom": 14, "magnetic_order": "antiferromagnetic"}, "notes_on_the_results": {"notes": ["Every transition is moved up by 0.37 eV, which makes the least direct gap 0.87 eV, as in HSE06. The band gap in HSE06 is 0.84 eV, and without phonons nothing is absorbed between the two.", "The transition across r²SCAN+rVV10's least direct gap is forbidden or nearly so: its Kane energy 2|p|²/m is under 0.01 eV. No transition at that point up to 3.0 eV higher has a mean Kane energy of 1 eV.", "The polarisations' onsets lie close together: their spread, from where one reaches 1 per μm to where all do, is 0.06 eV.", "Up to 8 eV, the mean ε₂, smoothed by 0.1 eV, has peaks of 6.8 at 1.3 eV, 3.9 at 3.7 eV and 6.9 at 7.1 eV.", "Light of 589 nm lies above the direct gap, so the index there is the real part of a complex one, which we haven't tested and which can change fast with the wavelength. The mean index rises by 0.1050 from 656 to 486 nm, for an Abbe number of 12.6, which doesn't count, since the crystal absorbs at or near those wavelengths.", "Sunlight (AM1.5G) offers 52.5 mA/cm² above the band gap of 0.84 eV, of which a film 500 nm thick on a mirror, with no reflection at its front, absorbs 50.4. With only the radiative loss of a perfect absorber with that gap, a film's efficiency would be 25.7%.", "In a magnet one shift for all transitions is crude, and those within an ion's own shell, which colour many such crystals, are missing. Local fields would lower the index and the absorption most for light polarised perpendicular to its layers. In our tests on four layered semiconductors, that index less the one within the layers was 0.2 to 0.6 too high, so a large birefringence may be half the real one, and a small one many times too small or of the wrong sign. With Pu, spin–orbit coupling could lower the edge by anything from almost nothing to about 1.2 eV, and no value from this spectrum is corrected for that. If p, d or f levels of Pu and I form a band edge, spin–orbit coupling mixes them, which can brighten a weak or forbidden transition, though not one that parity forbids. r²SCAN+rVV10 misplaces the f levels of Pu, so the transitions from or to them are unreliable.", "The remaining notes are on the crystal's structure and ground state.", "The ground state's moments on plutonium are the spins alone, without the orbital moments that spin–orbit coupling brings. The real moments on plutonium, and their order, may be quite different, or they may vanish.", "The ground state's band edges weren't searched for again with spin–orbit coupling, so its gap with that may be too wide."]}, "run_times": {"this_property": ["HSE06 single point with band energies, 2 runs (20 atoms, 12 k-points, bands at 8 k-points, spin-polarised): 42 to 64 min each on 32 vCPUs (Intel Xeon).", "PBEsol+U single point, 2 runs (20 atoms, 4 k-points, spin-polarised): 55 s to 9.7 min each on 4 vCPUs (Intel Xeon).", "PBEsol+U search for the lowest filling of the orbitals (20 atoms, 4 k-points, spin-polarised, light settings): 23 min on 4 vCPUs (Intel Xeon).", "r²SCAN+rVV10 single point with independent-particle optics, 2 runs (20 atoms, 72 k-points, spin-polarised): 7.3 min (1 k-point for the optics, 82 empty bands) and 3.0 h (167 empty bands, k·p interpolation between the k-points) on 16 vCPUs (Intel Xeon).", "Together these used 109 vCPU-hours."]}}